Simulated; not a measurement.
{"formula": "Zr2Fe2Zn", "space_group": "Immm", "property": "magnetocrystalline anisotropy and orbital moments", "method": {"name": "r²SCAN with spin–orbit coupling, in the projected form, by second variation, summed by tetrahedra", "program": "dft", "known_error": "On 20 ferromagnetic metals in our tests, given their measured structures and orders, it had the measured easy direction for 16 and the anisotropy constant within a factor of two for 10, but another order can reverse its sign. r²SCAN has no unique form for spins that can tilt. On 60 random magnets with small cells, in the DFT code but with smearing, older PAW data and coarser k-meshes, the spin–orbit part in its multicollinear form, which we trust less, differed from the projected form's by a median of 21%, and had the other sign for 6. In the projected form, second variation came within 10% of self-consistent runs for 56 of the 58 of those that had both."}, "notes": ["The anisotropy is for 0 K, and includes the dipolar energy. We haven't tested the orbital moments against measurements.", "The remaining notes are on the crystal's structure and ground state.", "r²SCAN puts the magnetic metals Cr, Fe and Co too low in energy beside many of their compounds, so one that has been made can seem unstable, most of all where that element is among its competing phases.", "r²SCAN can give a metal moments that are too large, or that the real one lacks, and can choose the wrong order."], "structure": {"cell": {"a": 4.02, "b": 5.307, "c": 7.753}, "sites": [["Zr", "4i", 0, 0, 0.2952], ["Fe", "4g", 0, 0.2879, 0], ["Zn", "2b", 0, 0.5, 0.5]], "relaxed_in": "r²SCAN", "starting_structure": "a calculated one from the Alexandria database"}, "values": {"anisotropy_constant_MJ_per_m3": 0.12, "anisotropy_energy_meV_per_magnetic_atom": 0.032, "easy_axis": "a", "hard_axis": "b", "direction_is_clear_of_the_k_point_error": true, "orbital_moments_μB": {"spins along a": {"Zr": 0.007, "Fe": 0.044}, "spins along c": {"Zr": -0.001, "Fe": 0.046}}}, "ground_state": {"method": "r²SCAN", "program": "dft", "energy_above_hull_meV_per_atom": 180, "magnetic_order": "antiferromagnetic"}, "notes_on_the_results": {"notes": ["In the calculated order, spins are parallel out to 4.02 Å, and opposed in all of the Fe–Fe pairs at 4.39 Å and in none at 4.61 Å. The real crystal's pattern can be another.", "Spin–orbit coupling is added to the collinear state by second variation. In r²SCAN the spin moments within atomic spheres are Zr ±0.08, Fe ±2.05, Zn ±0.05 μB.", "The easiest direction is a. Spins along c cost 0.032 meV per magnetic atom more, and along b, the hardest, 0.453. The barrier between the first two is K = 0.124 MJ/m³, to within about 0.016 from the k-points and how they are summed.", "In meV per magnetic atom, the energy along c less that along a is made of +0.0203 from spin–orbit coupling in second variation with smearing, −0.0070 from removing the smearing and +0.0188 from the dipolar fields between the atoms (without a sample's shape). Half the change in each element's spin–orbit energy is Zr +0.0132, Fe −0.0050, Zn +0.0106. That splits what two elements cause together equally between them, and would add up to the first part if second order were exact.", "Orbital moments are means over a site's atoms, projected on orthogonalised (Löwdin) atomic orbitals, in second variation, and positive where parallel to the atom's spin.", "The dipolar part is summed over the spin density of the run without spin–orbit coupling. It leaves out each atom's field on itself, taking an atom to be all the points that lie nearest to it. With touching spheres as the atoms, it would be +0.0224 meV per magnetic atom, in place of +0.0188.", "In its projected form, r²SCAN sees the spin density only along the direction that is being tested, so a tilt of the spins away from that direction has no exchange field.", "The finest k-mesh has 2,520 points. The directions' energies are summed on it by tetrahedra, which have no smearing but converge more slowly with the k-mesh. The density, the spin and orbital moments and the elements' shares have a Gaussian smearing of 0.1 eV. The PAW data and the cutoff, of 561 eV, are the defaults of the DFT code."]}, "run_times": {"this_property": ["r²SCAN single point (10 atoms, 315 k-points, spin-polarised): 34 s on 4 vCPUs (Intel Xeon).", "NumPy and SciPy, dipolar sum over the spin density: 6 s on 4 vCPUs (Intel Xeon).", "r²SCAN single point with force-theorem magnetic anisotropy, continued from the converged state (10 atoms, 315 k-points, 2,520-point k-mesh for the non-self-consistent bands, spin-polarised): 11 min on 4 vCPUs (Intel Xeon).", "Together these used 48 vCPU-minutes."]}}